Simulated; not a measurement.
{"formula": "FeSi", "space_group": "P2_13", "property": "the electronic and static permittivities, Born charges and optical vibrations at Γ", "method": {"name": "the dielectric response, starting from the crystal as relaxed in PBE", "program": "our DFT code", "as_run": ["Our DFT code calculated the response to a field and the vibrations at Γ by perturbation theory in PBE, for the relaxed crystal. The k-mesh may be coarse for the vibrations. It wasn't refined further, since a small error in their forces would change the static permittivity by under 4%."], "in_general": "Perturbation theory gives the electronic permittivity and, except in most magnets, the Born charges. Where it can't take the ground state's functional, another stands in. Harmonic vibrations give the ions' part. Against measurements, r²SCAN's electronic permittivity was typically 5% off (HSE06's 2%), at worst 31% high or 66% low, and the top frequency 3%. Across 120 crystals, r²SCAN's static permittivity was typically 4% off below 20, and 21% above. Our DFT code gives the electrons' response and force constants. A repeat uses VASP. Our own scripts take slopes where runs give only forces or Berry phases, impose symmetry and sum rules, find the modes, and apply Gonze and Lee's formulas.", "caveats": ["In our tests r²SCAN's ε∞ was 7% above measurement in GaAs, but 29% in Cu₂O, whose band edge has d states."]}, "notes": ["Our DFT code calculated the response to a field and the vibrations at Γ by perturbation theory in PBE, for the relaxed crystal. The k-mesh may be coarse for the vibrations. It wasn't refined further, since a small error in their forces would change the static permittivity by under 4%."], "caution": "Some of these results are doubtful; see the notes after them.", "values": {"electronic_permittivity": null, "static_permittivity": null, "refractive_index": null, "birefringence": null, "lowest_optical_vibration_at_Γ_in_cm⁻¹": null, "highest_vibration_at_Γ_without_the_longitudinal_shift_in_cm⁻¹": null, "highest_vibration_at_Γ_with_the_longitudinal_shift_in_cm⁻¹": null}, "structure": {"cell": {"a": 4.448}, "sites": [["Fe", "4a", 0.1138, 0.1138, 0.1138], ["Si", "4a", 0.4091, 0.4091, 0.4091]], "relaxed_in": "PBE", "starting_structure": "a calculated one from the Materials Project"}, "notes_on_the_results": {"notes": ["This tool's values are printed only as calculated, and are too unsure to count as results. In PBE the least direct gap is only 0.18 eV, which is under the limit that we set for relying on the response to a field.", "Electronic permittivity ε∞, with the ions held: 72.70. Well below the gap and above the vibrations, the mean gives a refractive index of 8.527. In PBE, whose gaps are usually too narrow, the least direct gap is only 0.18 eV, so the index and the figures that follow from it may be too large. In our tests r²SCAN's ε∞ was 7% above measurement in GaAs, but 29% in Cu₂O, whose band edge has d states.", "Born charges in e, as means over directions: Fe −4.36 (principal values −4.62, −4.62 and −3.82), Si +4.36.", "Static permittivity, with the ions free and the cell held: 93.2. Of the 20.5 that the ions add to the mean, 9.42 comes from the vibration at 339 cm⁻¹ (kinetic energy 51% Si and 49% Fe), 5.74 from that at 231 cm⁻¹ (66% Fe and 34% Si) and 2.75 from that at 463 cm⁻¹ (82% Si and 18% Fe). The polar vibrations' mean frequency, weighted by what each adds and taken over inverse squares, is 304 cm⁻¹.", "Optical vibrations at Γ, without the longitudinal shift, in cm⁻¹: 209 (×2), 231* (×3), 239, 299* (×3), 339* (×3), 339 (×2), 360* (×3), 402, 463* (×3). Those marked * are infrared-active. The lowest one's kinetic energy is 57% Fe and 43% Si, and the highest one's 82% Si and 18% Fe. With the field that a long polar wave brings, the highest frequency in any direction is 474 cm⁻¹."], "on_the_method": {"caveats": ["This tool's values are printed only as calculated, and are too unsure to count as results.", "In PBE, whose gaps are usually too narrow, the least direct gap is only 0.18 eV, so the index and the figures that follow from it may be too large."]}}, "run_times": {"this_calculation": ["Our DFT code, PBE DFPT Γ-point phonons, permittivity and Born charges with their ground state (8 atoms, 432 k-points, 1,600-point k-mesh for the field's response in a reduced basis): 1.9 min on 16 vCPUs (AMD EPYC)."]}}